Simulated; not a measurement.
{"formula": "Ca3Au8Bi", "space_group": "P3m1", "property": "optical response and colour of a metal", "method": {"name": "r²SCAN", "program": "dft", "known_error": "In our tests on 21 metals, its reflectance near 633 nm missed the measured one by 4 percentage points in the median, but by 19 to 28 in copper, TiN and AuAl₂, and in an earlier test by 38 in VN."}, "notes": ["The spectrum is that of independent particles, without local fields or spin–orbit coupling. The free electrons' damping isn't calculated, but taken as 0.1 eV. The transitions between bands are smeared by 0.1 eV, and their lifetimes, which would smooth peaks and dips, are left out.", "A reflectance is a flat surface's at normal incidence, and the colour is that of its mirror reflection in daylight. They and ε are means over polarisations. The film is free-standing and has that mean ε, and the sunlight is AM1.5G. The sphere is far smaller than the wavelength, and a value for a range is a mean over photon energy.", "r²SCAN puts the filled d bands of Au too high, so any transitions from them begin too low, in a true metal by some tenths of an eV.", "The lowest plasmon is taken as the first energy at which ε₁ rises through zero with an ε₂ under 2, or under 5 if that zero is sharp. The strongest peak of energy loss can lie far higher. Over 8 eV ε₁ often grazes zero, so the plasmon can be many eV wide, and another zero could have counted. Its energy hasn't been tested against measurement."], "structure": {"cell": {"a": 5.609, "c": 9.39}, "sites": [["Ca", "1a", 0, 0, 0], ["Ca", "1a", 0, 0, 0.3915], ["Ca", "1b", "1/3", "2/3", 0.5419], ["Au", "1c", "2/3", "1/3", 0.4546], ["Au", "1c", "2/3", "1/3", 0.9581], ["Au", "3d", 0.4973, 0.5027, 0.2157], ["Au", "3d", 0.8359, 0.1641, 0.6978], ["Bi", "1b", "1/3", "2/3", 0.9105]], "relaxed_in": "r²SCAN", "starting_structure": "a calculated one from the Alexandria database"}, "values": {"unscreened_plasma_energy_of_free_electrons_eV": 3.4, "least_unscreened_plasma_energy_over_polarisations_eV": 3.16, "polarisation_of_plasmon_and_onset": "across c", "lowest_plasmon_eV": 9.3, "interband_onset_eV": null, "reflectance_percent": {"450 nm": 54, "550 nm": 58, "633 nm": 62, "650 nm": 63}, "permittivity_at_633_nm": {"ε1": -8.5, "ε2": 15}, "interband_ε2": {"0.5 eV": 76, "0.75 eV": 84, "1 eV": 60, "1.25 eV": 39, "1.5 eV": 25, "2 eV": 15, "3 eV": 8.5, "5 eV": 5.8}, "plasmonic_quality_−ε1/ε2_at_633_nm": 0.55, "colour_CIELAB": {"L*": 81, "a*": 1, "b*": 4, "C*": 5}, "sunlight_absorbed_by_an_opaque_piece_percent": 35, "daylight_through_a_10_nm_film_percent": 30, "width_of_hyperbolic_range_eV": 0.0, "absorption_of_a_small_sphere_in_water_um2_per_um3": {"400 to 700 nm": 23, "700 to 1350 nm": 4.0}, "mean_interband_ε2_from_800_to_2500_nm": 59}, "ground_state": {"method": "r²SCAN", "program": "dft", "energy_above_hull_meV_per_atom": 69, "magnetic_order": "none"}, "notes_on_the_results": {"notes": ["The free electrons' plasma energy is 3.40 eV (3.5 across c and 3.2 along c). The plasmon is given for light polarised across c, where the crystal conducts best. That polarisation's ε₁ first rises through zero at 0.34 eV, but with an ε₂ of 82 that is too damped to count as a plasmon. The lowest zero that is sharp, or has little loss, is the plasmon at 9.30 eV.", "Up to 8 eV, the mean ε₂ of the transitions between bands has a local peak of 104 at 0.6 eV. For light polarised across c, the ε₂ of the transitions between bands is already over 1 at 0.3 eV, the lowest energy that is looked at, so no onset is given. A clear window, in which it stays under 1 just above the plasmon, is looked for only where the plasmon lies under 5 eV.", "At 633 nm, depending on the polarisation, it reflects 61% across c and 66% along c, a contrast of 5 points.", "The absorption of a small sphere of it in water has no strong, clear peak between 0.5 and 5 eV, but rises to 71 μm² per μm³ by 5 eV. The sphere's plasmon needs ε₁ near −3.5 and a small ε₂.", "From 0.68 eV to 0.75 eV, ε₁ is negative for one polarisation and positive for another. But to count as hyperbolic it has to be larger in size than ε₂ in both, and no such range is 0.05 eV wide. Within that stretch it comes nearest at 0.69 eV, where ε is −7.2 + 112i across c and 4.7 + 82i along c."]}, "run_times": {"this_property": ["r²SCAN single point with independent-particle optics (12 atoms, 288 k-points, 188 bands, k·p interpolation between the k-points): 3.8 min on 4 vCPUs (Intel Xeon)."]}}